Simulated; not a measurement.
{"formula": "WSe2", "space_group": "P6_3/mmc", "property": "point defect", "of": {"defect": "Hf on W's site"}, "method": {"name": "r²SCAN+rVV10 supercell at one k-point, searched from several starting structures in PBEsol, corrected for its size, and set against HSE06's band edges", "program": "VASP 6.6.1, with our DFT code for the band edges and the permittivity, and pydefect 0.10.1 for the correction", "known_error": "Twenty-nine levels of Ti to Cu, nearly all in tetrahedral semiconductors, were 0.2 eV from measured ones on average, but both in gaps of over 3.5 eV were 0.8 too high; formation energies were 0.5 eV off for Schottky and Frenkel pairs, nearly all in halides, and a like calculation of neutral oxygen vacancies was 0.8 eV off; those tests had no 4d or 5d guest."}, "notes": ["Charges from +2 to −2 were calculated, in a supercell of 54 atoms whose images lie 9.9 Å apart. There, at one mean-value k-point, away from Γ, VASP relaxed 21 defect structures with PBEsol, and then, with r²SCAN+rVV10, the best at each charge that the defect held. A relaxation stops, often at its first step in the second functional, once it is predicted to gain under 4 meV more in the first or 8 meV in the second, and that gain is counted. One that runs out of steps may have up to 50 meV left. The size correction (after Kumagai and Oba) uses a static permittivity of 6.4 to 14.6 by axis.", "Each charge's spin was chosen at a k-point that splits degenerate levels, and in PBEsol unless another came close there, so a higher one may be the true one. An electron that might trap itself beside it wasn't sought. Only the nearest neighbours are listed, so longer bonds may be left out.", "Spin–orbit coupling is left out, though it is strong in the 5d shell of Hf, so any level or spin that involves that shell is less sure.", "The remaining notes are on the crystal's structure and ground state.", "The gap in r²SCAN+rVV10 is typically 20 to 30% too narrow, by our tests."], "caution": "Some of these results are doubtful; see the notes after them.", "structure": {"cell": {"a": 3.3, "c": 13.149}, "sites": [["W", "2c", "1/3", "2/3", 0.25], ["Se", "4f", "1/3", "2/3", 0.6233]], "relaxed_in": "r²SCAN+rVV10", "starting_structure": "a measured one from the Crystallography Open Database"}, "values": {"stable_charges": null, "transition_levels": null, "formation_energy_with_fermi_level_at_valence_band_top_eV": null, "formation_energy_with_fermi_level_in_mid_gap_eV": null}, "ground_state": {"method": "r²SCAN+rVV10", "program": "our DFT code", "energy_above_hull_meV_per_atom": 0, "magnetic_order": "none"}, "notes_on_the_results": {"notes": ["The band edges are HSE06's, by our DFT code, 1.5 eV apart. Aligned by the mean electrostatic potential, HSE06's valence-band top lies 0.18 eV below r²SCAN+rVV10's, and its conduction-band bottom 0.20 eV above r²SCAN+rVV10's, whose gap is 1.12 eV with the supercell's settings. These values leave out spin–orbit coupling, which narrows the ground state's gap by 0.08 eV. Unless it is said below, a deep level stays put while those edges move, so its depth changes by that edge's shift.", "The defect's levels aren't settled, since not every starting structure settled in the search for a distortion that traps a hole there.", "What follows is what came out all the same, and none of it is settled. As the Fermi level rises through the gap, the defect's charge goes from 0 to −1, then −2. (0/−1) lies 0.31 eV above the valence-band top and 1.19 eV below the conduction-band bottom. (−1/−2) lies 0.80 eV above the valence-band top and 0.70 eV below the conduction-band bottom.", "At a charge of 0, it has 6 Se at 2.60 Å, where W had 6 Se at 2.53 Å. At a charge of −1, with one unpaired electron and 78% of the atoms' spin on six W and one Hf, it has 6 Se at 2.60 Å, where W had 6 Se at 2.53 Å. At a charge of −2, it has 6 Se at 2.60 Å, where W had 6 Se at 2.53 Å.", "Formation energy, not settled: 1.29 eV with the Fermi level in mid-gap (1.72 eV at the valence-band top and −0.16 eV at the conduction-band bottom), under the conditions of growth that favour the defect most, with chemical potentials, counted from the elements at 0 K, of −2.79 eV for Hf and 0.00 eV for W, in equilibrium with solid HfSe₂ from the Materials Project. Where the energy is below zero, the defect would form until it had moved the Fermi level.", "At a charge of −2 the defect can capture a hole from the valence-band top, which frees 0.80 eV. Its luminescence isn't settled, since its levels aren't, so these numbers are only for information. The atoms then move, by 0.6 amu^½ Å in mass-weighted distance, and give 0.01 eV to phonons, so the emission peaks at 0.79 eV. They relax too little within the cell for the phonons' energy to be told from noise, but by a classical estimate the band is 0.06 eV wide at half its height at 300 K. The two states' parabolas cross 11.4 eV up, which is the classical barrier to capture without light. Any error in HSE06's gap passes into these energies.", "Where Hf has a partly filled d or f shell, its levels are less sure, since r²SCAN misplaces such a shell. The spin isn't settled, since with two unpaired electrons the charge of 0 lies only about 0.05 eV higher than with none. Not every starting structure settled in the search for a distortion that traps a hole at a charge of 0, so a lower state at a charge of +1 may have been missed.", "No functional gave this defect settled charges or levels, so there are none to compare.", "Across a series of dopants on W's site in this crystal, r²SCAN+rVV10, HSE06 and DD-RSH-CAM mostly agree on the trend of the levels that all three give as values. Among 15 dopants, 109 pairs of those levels have the same charges and lie at least 5% of the gap apart in some functional, and all three put 108 of these pairs in the same order. That leaves out any level that one of them doesn't settle, on which they may agree less. On whether a dopant can turn positive, negative, both or neither anywhere in the gap, they agree for 13 of the 15 whose stable charges all three give."]}, "run_times": {"this_property": ["Our DFT code, r²SCAN single point, 2 runs (6 atoms): 4 s (363 k-points) and 6 s (98 k-points) on 4 vCPUs.", "Our DFT code, r²SCAN single point with band energies, 3 runs (6 atoms): from 4 s (98 k-points, bands at 27 k-points) to 15 s (243 k-points, bands at 4 k-points) on 4 vCPUs, summing to 28 s.", "Our DFT code, HSE06 single point with band energies (6 atoms, 128 k-points, bands at 3 k-points): 21 s on 16 vCPUs (AMD EPYC).", "Our DFT code, r²SCAN DFPT Γ-point phonons, permittivity and Born charges with their ground state (6 atoms, 128 k-points, further k-points of its own for the field's response): 44 s on 4 vCPUs (AMD EPYC 9R45).", "pydefect, finite-size charge corrections, 24 runs: 2 to 4 s each on 4 vCPUs (Intel Xeon), summing to 59 s.", "Its runs, timed or not, include those on the perfect crystal, and any on an element, but not those behind its hull of competing phases."]}}